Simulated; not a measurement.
{"formula": "SrHfN2", "space_group": "R-3m", "property": "effective masses", "method": {"name": "r²SCAN without spin–orbit coupling or phonons, as the bare bands' conductivity masses, averaged over each edge's carriers at 300 K", "program": "The DFT code and BoltzTraP2 26.3.1"}, "notes": ["A carrier's mass is the harmonic mean over directions.", "The distance to the next band is the least at one k-point, among the states within 0.1 eV of the edge.", "Coordinates of k are in the reciprocal axes of the conventional cell.", "The remaining notes are on the crystal's structure and ground state.", "A real form can lie above another if it is made at high pressure or temperature. DFT can also misrank two forms, as r²SCAN puts rutile above anatase, and hcp Co above bcc."], "caution": "Some of these results are doubtful; see the notes after them.", "values": {"electron_mass_mₑ": 0.29, "electron_masses_by_direction_mₑ": {"in the ab plane": 0.3, "along c": 0.28}, "electron_density_of_states_mass_mₑ": 0.77, "effective_density_of_conduction_states_at_300_K_per_cm3": 1.7e+19, "conduction_bottom_at": "zone-boundary point k = (0, 0.5, 1)", "distance_to_the_next_conduction_band_eV": 4.58, "hole_mass_mₑ": 0.53, "hole_masses_by_direction_mₑ": {"in the ab plane": 0.42, "along c": 1.1}, "hole_density_of_states_mass_mₑ": 0.94, "effective_density_of_valence_states_at_300_K_per_cm3": 2.3e+19, "valence_top_at": "Γ", "distance_to_the_next_valence_band_eV": 0.0}, "structure": {"cell": {"a": 3.341, "c": 17.712}, "sites": [["Sr", "3a", 0, 0, 0], ["Hf", "3b", 0, 0, 0.5], ["N", "6c", 0, 0, 0.2328]], "relaxed_in": "r²SCAN", "starting_structure": "a calculated one from the Materials Project"}, "ground_state": {"method": "r²SCAN", "program": "dft", "energy_above_hull_meV_per_atom": 17, "magnetic_order": "none"}, "notes_on_the_results": {"notes": ["Two bands meet at the valence top.", "The gap of these bands, 0.63 eV, is well under HSE06's with spin–orbit coupling, 1.13, so a light band's mass is probably too light.", "The remaining notes are on the crystal's structure and ground state.", "The crystal lies 17 meV per atom above another structure of this formula, one from the Materials Project in space group P4/nmm.", "At its size, the gap in r²SCAN is typically 20 to 40% too narrow, by our tests, and can be under half the real one."], "on_the_method": {"known_error": "These bands' gap is far from HSE06's, which our tests don't cover, and a light band's mass can then be off by a factor of two or more."}}, "run_times": {"this_property": ["r²SCAN single point with band energies, 5 runs (4 atoms, 400 k-points): from 3 s (bands at 98 k-points) to 6 s (bands at 320 k-points) on 4 vCPUs (AMD EPYC), summing to 24 s.", "BoltzTraP2, band interpolation and Boltzmann transport (4 atoms, 4 bands, 509 irreducible k-points): 6 s on 4 vCPUs (AMD EPYC).", "Together these used 2.0 vCPU-minutes."]}}